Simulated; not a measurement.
{"property": "XPS core-level shifts at a defect", "host": "4H-SiC", "formula": "SiC", "space_group": "P6_3mc", "defect": "Si on a site of C next to an interstitial F", "symbol": "Si_C–F_i(-1)", "charge": -1, "series": ["Core-level shifts of F in 4H-SiC", "Core-level shifts of the host's atoms around an interstitial guest next to Si on a site of C in 4H-SiC"], "method": "Every value is calculated by DFT, and not measured, in the plane-wave PAW program VASP 6.6.1. The cell has 160 sites, on a lattice from r²SCAN in our DFT code, with one mean-value k-point, a cutoff of 410 eV and the PAW files C, F and Si_GW. The start is the lowest state of this charge in an earlier search of many sites, shapes and spins, in r²SCAN and HSE06. Its relaxation is in the meta-GGA r²SCAN, as a closed shell. That state's bonds, charges and core levels are used to choose at most three atoms, within 5.5 Å of the defect. On that structure, r²SCAN, the screened hybrid HSE06 and the GGA PBEsol give each one's binding energy as the difference of two total energies (ΔSCF), without and with a whole core hole. Its electron leaves the cell, the valence electrons relax, and the atoms and the other core electrons are held. The hole has no spin, and there is no spin–orbit coupling. Such an energy holds a constant of the PAW file, so only its shift is given, from a reference in the same supercell. Our own code aligns each cell with the perfect one by its far atoms' core levels, and takes out the potential of a charged defect's images, as Kumagai and Oba's point charges (Phys. Rev. B 89, 195205) in the crystal's calculated static permittivity. Bader charges are from critic2, with the smooth valence density summed in the whole density's basins, so they can differ from all-electron ones. The warm-ups start from neutral atoms' density, which in a charged cell draws a harmless warning from VASP's mixer (BRMIX).", "definitions": "A positive shift is to a higher binding energy. It's that between two peaks of one sample, with one Fermi level, in the limit of few defects. A defect that moves the Fermi level also moves all the peaks together, which isn't counted. A charged defect's own potential is counted, with no screening by free carriers or by a nearby defect of the other sign. The initial-state part is from the Kohn–Sham core level in the ground state, and the screening part is the rest, which is negative where the electrons screen the hole better than at the reference. The final state is the one that an SCF with a closed shell reached, and there are no satellites, widths or intensities. Few atoms lie beside a dilute defect, so a shift doesn't show that its peak could be seen. A small v is a vacancy.", "lab_check": "This method missed its lab check, whose mark was a mean miss of 25%. On 36 shifts of a host's atom with one or two known bonds changed, r²SCAN's mean miss was 0.63 eV, or 56% of the measured shifts' mean size (59% in HSE06 and 52% in PBEsol). Of the 34 that were measured at 0.3 eV or more, it gave 33 the right sign and 1 almost no shift, but it gave the smaller shift of Si–H in silicon the wrong sign. All are lines of O, C, Si, Ge or As, so no metal's line was checked, and none was measured at a lone defect in a bulk crystal. They are of the same bond at a surface, at an interface or in a film, where its strain, screening and charge differ. Our shift was too large in 13 of the 14 where our defect was charged (mostly O–H), and too small in 15 of the 22 where it was neutral. On 6 shifts between two forms of a guest, mostly in heavily doped or implanted samples, r²SCAN's mean miss was 2.55 eV (89%), with every sign right. Most of that miss is from two shifts in SiO₂ between forms of opposite charge, which it made about 2.5 times too large.", "known_error": "In our tests in r²SCAN, a cell about twice as large moved 35 shifts at 16 charged defects by a mean 0.02 eV (1.5% of their mean size) and at most 0.08, and 12 shifts at 6 neutral ones by a mean 0.04 eV (6%) and at most 0.15, at a deep defect in silicon. A cutoff of 600 eV with harder PAW files for the light elements moved 20 shifts by a mean 0.01 eV (0.7%). Like atoms' core levels in the perfect cells differ by up to 0.04 eV, and mostly by under 0.01, so a shift of under 0.1 eV means little. Searching 61 defects again, with three times the random moves, found a lower state at 7 of their 183 stable charges (4%).", "notes": ["In our tests on a few gas molecules, the frozen core of this PAW file for Si made Si 2p shifts about 10% larger than all-electron ΔSCF's in PySCF with bonds to F or Cl, and about 20% with bonds to O."], "lines": [{"line": "F 1s", "atom": "F1", "which": "the defect's own F", "neighbours_in_r²SCAN": "4 Si at 1.86 to 2.23 Å and 5 C at 2.28 to 2.36 Å", "against": "the line of F_C(+1) in the same crystal", "shift_eV": {"r²SCAN": -3.08, "HSE06": -3.12, "PBEsol": -2.85}, "agreement_between_methods": "The three methods agree on the sign. They span 0.27 eV, or 9% of their mean size.", "parts_in_r²SCAN_eV": {"initial_state": -2.98, "screening": -0.1}, "alignment_and_images_included_in_r²SCAN_eV": -0.56, "reference_sites_in_r²SCAN": [{"neighbours": "2 Si at 1.79 to 1.80 Å", "Bader_charge_e": -0.99}]}, {"line": "Si 2p", "atom": "Si2", "which": "part of the defect itself, on no site of Si's own or sharing one", "neighbours_in_r²SCAN": "4 Si at 2.12 to 2.18 Å and 1 F at 2.23 Å", "against": "the mean line of Si's sites in the perfect crystal", "shift_eV": {"r²SCAN": -3.55, "HSE06": -3.5, "PBEsol": -3.22}, "agreement_between_methods": "The three methods agree on the sign. They span 0.33 eV, or 10% of their mean size.", "parts_in_r²SCAN_eV": {"initial_state": -3.21, "screening": -0.34}, "alignment_and_images_included_in_r²SCAN_eV": -0.23, "reference_sites_in_r²SCAN": [{"share": 0.5, "neighbours": "4 C at 1.88 to 1.89 Å", "Bader_charge_e": 2.74, "shift_from_the_mean_eV": -0.02}, {"share": 0.5, "neighbours": "4 C at 1.89 to 1.90 Å", "Bader_charge_e": 2.73, "shift_from_the_mean_eV": 0.02}]}, {"line": "C 1s", "atom": "C11", "which": "of the C at and around the defect, the one with the largest initial-state shift, which is on or near a site of its own, 2.3 Å from the nearest part of the defect", "neighbours_in_r²SCAN": "4 Si at 1.84 to 1.93 Å and 1 F at 2.29 Å", "against": "the line of C on the same kind of site in the perfect crystal", "shift_eV": {"r²SCAN": -0.81, "HSE06": -0.81, "PBEsol": -0.76}, "shift_from_the_mean_line_of_all_its_sites_eV": {"r²SCAN": -0.78, "HSE06": -0.78, "PBEsol": -0.74}, "agreement_between_methods": "The three methods agree on the sign. They span 0.05 eV, or 6% of their mean size.", "parts_in_r²SCAN_eV": {"initial_state": -0.82, "screening": 0.01}, "alignment_and_images_included_in_r²SCAN_eV": -0.21, "reference_sites_in_r²SCAN": [{"share": 0.5, "neighbours": "4 Si at 1.88 to 1.90 Å", "Bader_charge_e": -2.73, "shift_from_the_mean_eV": -0.03}, {"is_this_atom's": true, "share": 0.5, "neighbours": "4 Si at 1.89 Å", "Bader_charge_e": -2.73, "shift_from_the_mean_eV": 0.03}]}], "structure_in_r²SCAN": {"shape": "One F lies between the sites, with 4 Si at 1.86 to 2.23 Å and 5 C at 2.28 to 2.36 Å. One Si lies on a 4-fold site of C, with 4 Si at 2.12 to 2.18 Å and 1 F at 2.23 Å. Those two atoms are 2.23 Å apart. The site of C that holds Si is of kind 1 of 2, which has 4 Si at 1.88 to 1.90 Å in the perfect crystal.", "largest_force_eV_per_Å": 0.02, "triplet_above_the_closed_shell_at_this_structure_and_k_point_eV": 2.45, "nearest_and_most_shifted_atoms": {"columns": "atom, x, y and z (Å from the defect's middle), and initial-state shift (eV; C 1s, F 1s and Si 2p) from its own site in the perfect crystal, or for one of the defect's own atoms from its reference", "rows": ["F1 0.001 0.931 -0.612 -2.98", "Si2 0.000 -0.930 0.612 -3.21", "Si3 1.507 1.777 -1.292 -0.14", "Si4 -1.508 1.772 -1.294 -0.16", "Si5 -0.001 -0.918 -1.571 -0.94", "Si6 -0.005 -2.921 1.346 -1.08", "Si7 -1.749 0.141 1.309 -1.00", "Si8 1.751 0.147 1.308 -0.97", "C9 -1.640 1.889 0.642 -0.65", "C10 1.644 1.900 0.642 -0.61", "C11 -0.005 2.761 -1.987 -0.82", "C12 1.620 -0.006 -2.044 -0.71", "C13 -1.620 -0.009 -2.051 -0.71", "Si14 -0.001 2.691 1.230 -0.25", "C15 1.567 -3.599 0.590 -0.28", "C16 -1.576 -3.614 0.589 -0.24"]}, "references": {"F_C(+1)": "One F lies 0.86 Å from a 4-fold site of C, with 2 Si at 1.79 to 1.80 Å. The site of C that holds F is of kind 2 of 2, which has 4 Si at 1.89 Å in the perfect crystal."}, "primitive_cell_Å": ["3.0779 0.0000 0.0000", "-1.5390 2.6655 0.0000", "0.0000 0.0000 10.0772"], "supercell_matrix": [[0, 4, 0], [2, -1, -1], [-5, -2, 0]], "nearest_image_Å": 12.3}, "run_times": ["r²SCAN relaxation in VASP, with core levels and a triplet's single point, 2 runs (160 to 161 atoms): 352 to 634 s each on 16 vCPUs (AMD EPYC).", "r²SCAN relaxation of the perfect cell in VASP, with core levels and Bader charges (160 atoms): 369 s on 16 vCPUs (AMD EPYC).", "r²SCAN single point in VASP, and its Bader charges in critic2, 3 runs (160 to 161 atoms): 179 to 228 s each on 16 vCPUs (AMD EPYC).", "r²SCAN single points without a core hole and with each, in VASP, from a semilocal warm-up, 4 runs (160 to 161 atoms): 379 to 945 s each on 16 vCPUs (AMD EPYC).", "HSE06 single point without a core hole, in VASP, from a semilocal warm-up, 3 runs (160 to 161 atoms): 336 to 710 s each on 16 vCPUs (AMD EPYC, Intel Xeon).", "HSE06 single point with a core hole, in VASP, from a semilocal warm-up, 8 runs (160 to 161 atoms): 397 to 755 s each on 16 vCPUs (AMD EPYC).", "PBEsol single points without a core hole and with each, in VASP, from a semilocal warm-up, 4 runs (160 to 161 atoms): 191 to 323 s each on 16 vCPUs (AMD EPYC).", "PBEsol single point without a core hole, in VASP, from a semilocal warm-up (160 atoms): 72 s on 16 vCPUs (AMD EPYC)."]}